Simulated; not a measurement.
{"fragment": "IrH(PF3)3", "formula": "IrP3HF9", "face": "IrAl(110)", "about": "Part of a network of reactions for the thermal atomic layer deposition of IrAl on itself. The slab was cut from the crystal at rev-vdW-DF2's lattice (a = 3.006 Å), and is 6.5 Å thick, with its lowest 50% of atoms held and Al and Ir outermost. In rev-vdW-DF2 it had the lowest surface energy, by only 1 to 3%, of 8 endings of 5 low-index faces that aren't polar, each in its smallest cell, at chemical potentials midway between those of the film's equilibria with its two neighbouring solids. In rev-vdW-DF2's tests of this slab with Cl, CO and an adatom, a finer k-mesh than the energies' moved an energy of adsorption by up to 0.04 eV (2.2%), a wider cell (where the site was the same) by 0.02 eV (1.0%), and more held layers by 0.08 eV (4.1%), where the percentages are of those energies' mean size.", "method": "Plane-wave PAW DFT. rev-vdW-DF2 made the structures and vibrations, from starts that learned potentials proposed, and r²SCAN+rVV10, optB88-vdW and RPBE are single points on those structures. optB88-vdW is close kin to rev-vdW-DF2, so their agreement shows little, and RPBE has no dispersion, so it binds large fragments too weakly. A star marks what is adsorbed. Each fragment is alone in its cell on a clean face, where a film that grows is crowded and rough. Energies are electronic, with no zero-point energy unless they say so. The slab is Al56Ir56, with its lowest 56 atoms held, in a cell of 1.79 nm² by 25 Å, with a dipole correction. Its k-mesh is 2×2 shifted for structures and 2×2 shifted for energies, which are extrapolated from a Gaussian smearing of 0.2 eV. Each energy had a search for lower electronic states. rev-vdW-DF2's also tested for a magnet, and the other methods have spin only where it found one. Free molecules and solids were relaxed in rev-vdW-DF2 too, in cells and meshes of their own, and each method has one cutoff for them and the slab. Atoms count as bonded within 1.22 times the sum of their covalent radii plus 0.1 Å, and hollows of different stacking aren't told apart. Wavenumbers are with the slab held still, so by the reduced mass the stretch of a bond to one of its atoms is too low, by up to about half where that atom is much the lighter.", "search": "The learned potential PET-MAD relaxed 112 starts, which were made by docking it at random sites. It then tried 96 changes to the lowest. Another learned potential relaxed 144 more starts. DFT relaxed 3 of the proposed structures.", "known_errors": ["Against 9 binding energies of H, O and small molecules on Ru, Rh and Ir, derived from measurements, the mean absolute error was 0.33 eV (29% of the mean size) in rev-vdW-DF2, 0.49 (43%) in r²SCAN+rVV10, 0.33 (29%) in optB88-vdW and 0.29 (25%) in RPBE. In rev-vdW-DF2, all of them were too strong. RPBE's error is mostly that of NH₃ and two alkanes, which it binds too weakly or not at all. In rev-vdW-DF2, 7 differences between them of over 0.2 eV (0.61 on average) were 25% off, and 100% had the right sign. So rev-vdW-DF2 missed our pass mark (0.2 eV and 25%, with differences under 50% off and 85% right in sign). Trends between faces are barely tested. No measured case had a halogen, a precursor or a large ligand, or was on Mo or a compound.", "In all 26 whole reactions that were checked against tabulated enthalpies (of metal halides, carbonyls and RuO₄), all four methods put the way from the gaseous precursor to the film too far uphill, by a mean 1.6 to 1.9 eV a molecule (47% to 57% of the mean size). Their spread doesn't show this error, and how it's shared among the steps is unknown.", "A random 75 early fragments were searched again, about three times as hard and from another seed. In rev-vdW-DF2 that found a state over 0.1 eV lower (3% of a mean formation energy) in 6 of them, by at most 0.8 eV. The larger ones among them had had about 50 to 65 starts on PET-MAD, where later ones have 112."], "first_starts_that_became_something_else_on_PET-MAD": {"IrH(PF2)2(PF3)* + 2 F*": 17, "IrH(PF2)(PF3)2* + F*": 17, "Ir(PF2)(PF3)2* + F* + H*": 13, "Ir(PF2)2(PF3)* + 2 F* + H*": 11, "others": 21}, "formation_energy_eV": {"reaction": "Ir(solid) + 9 HF(g) + 3 PH3(g) → IrH(PF3)3* + 8.5 H2(g)", "rev-vdW-DF2": -8.06, "r²SCAN+rVV10": -9.27, "optB88-vdW": -8.5, "RPBE": -5.2, "range": "4.07 eV, 52% of their mean size (1.21 eV without RPBE)", "signs": "agree"}, "in_rev-vdW-DF2": {"bonded": "Ir to 2 Al and 2 Ir; P to 1 Ir; H to 1 Ir", "bonds_to_the_slab_Å": {"Ir1–Al(s)": [2.58, 2.58], "Ir1–Ir(s)": [2.91, 3.05], "P11–Ir(s)": [2.47], "H14–Ir(s)": [1.74]}, "own_bonds_Å": {"Ir1–P3": 2.23, "F2–P3": 1.58, "P3–F4": 1.57, "P3–F5": 1.58, "Ir1–P7": 2.23, "F6–P7": 1.58, "P7–F8": 1.58, "P7–F9": 1.57, "Ir1–P11": 2.31, "F10–P11": 1.62, "P11–F12": 1.62, "P11–F13": 1.64, "Ir1–H14": 1.9}, "bader_charge_e": -1.02, "bader_charges_e": {"Ir1": -0.85, "F2": -0.8, "P3": 2.46, "F4": -0.78, "F5": -0.8, "F6": -0.8, "P7": 2.46, "F8": -0.8, "F9": -0.78, "F10": -0.82, "P11": 2.23, "F12": -0.82, "F13": -0.79}, "work_function_eV": {"clean": 5.18, "with_it": 5.41}, "d_band_centre_of_the_bonded_atoms_when_clean_eV": -1.7, "largest_move_of_a_slab_atom_Å": 0.13, "wavenumbers_cm-1": "28 35 35 39 40 53 66 68 76 83 104 119 181 183 192 204 209 221 226 238 260 314 337 351 356 365 422 481 492 501 571 656 706 730 798 806 826 830 833 856 870 1449", "poses_and_their_eV_above_it_on_the_structures_mesh": [["Ir to 2 Al and 2 Ir; P to 1 Ir; H to 1 Ir", 0.0], ["Ir to 1 Al and 2 Ir; H to 1 Ir", 0.43], ["Ir to 1 Al and 2 Ir; H to 1 Ir", 0.5]], "structure_Å": "Ir1 0.00 0.00 1.93; F2 -2.21 -2.12 3.26; P3 -1.69 -0.63 3.25; F4 -1.50 -0.46 4.80; F5 -3.08 0.10 3.12; F6 0.94 2.94 3.11; P7 1.16 1.38 3.25; F8 2.74 1.36 3.27; F9 0.93 1.27 4.80; F10 0.85 -3.41 2.47; P11 1.31 -1.86 2.36; F12 2.92 -1.94 2.49; F13 1.23 -1.77 3.99; H14 -1.07 1.52 1.53; Al(s) 1.28 0.98 -0.08; Al(s) -1.35 -0.88 -0.08; Ir(s) -1.28 1.81 -0.17; Ir(s) 1.20 -1.70 -0.10"}, "run_times": ["a search for a fragment's poses with the learned potential PET-MAD (126 atoms): 1,109 s on 16 vCPUs (AMD EPYC).", "relaxations with a learned potential, and not DFT (126 atoms): 33 s on one shared H100.", "rev-vdW-DF2 relaxation of a slab, 4 runs (112 to 126 atoms): 81 to 240 s each on 16 vCPUs (AMD EPYC).", "rev-vdW-DF2 single point on a slab, with a search for lower electronic states, 3 runs (112 to 126 atoms): 57 to 543 s each on 16 vCPUs (AMD EPYC).", "r²SCAN+rVV10 single point on a slab, with a search for lower electronic states, 2 runs (112 to 126 atoms): 167 to 245 s each on 16 vCPUs (AMD EPYC).", "optB88-vdW single point on a slab, with a search for lower electronic states, 2 runs (112 to 126 atoms): 50 to 75 s each on 16 vCPUs (AMD EPYC).", "RPBE single point on a slab, with a search for lower electronic states, 2 runs (112 to 126 atoms): 50 to 51 s each on 16 vCPUs (AMD EPYC).", "rev-vdW-DF2 force constants of an adsorbate by finite differences in the DFT code, 3 runs (126 atoms): 614 to 2,029 s each on 16 vCPUs (AMD EPYC, Intel Xeon)."]}